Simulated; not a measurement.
{"formula": "C21H15N3O", "space_group": "P-1", "property": "spin–orbit splittings at the band edges", "method": {"name": "r²SCAN with spin–orbit coupling", "program": "dft", "known_error": "In our tests on 11 semiconductors with no atom heavier than tellurium, r²SCAN's split-off energies were typically 5% under the measured ones (in Carrier and Wei, arXiv:cond-mat/0403409), while its gaps are usually too narrow, and its spin splittings have had only one test against measurement (Sakano et al., arXiv:1205.3005)."}, "notes": ["The bands, and so the gap, were made self-consistent with spin–orbit coupling, with no atom moved.", "The crystal has an inversion, which with time reversal keeps every level twofold, so no band's spins are split.", "Coordinates of k are in the reciprocal axes of the conventional cell.", "The remaining notes are on the crystal's structure and ground state.", "In a crystal of molecules, the gap in r²SCAN+rVV10 was typically 35 to 45% narrower than by G₀W₀ in our tests."], "values": {"r²SCAN_gap_without_the_coupling_eV": 2.34, "r²SCAN_gap_with_the_coupling_eV": 2.34, "valence_top_at": "near k = (0.04, 0.17, 0.08)", "conduction_bottom_at": "near k = (0.5, 0.12, 0.17)", "valence_spin_splitting_meV": 0, "valence_spin_splitting_coefficient_α_eV_Å": 0, "conduction_spin_splitting_meV": 0, "conduction_spin_splitting_coefficient_α_eV_Å": 0}, "structure": {"cell": {"a": 5.912, "b": 10.843, "c": 12.153, "alpha": 78.02, "beta": 78.02, "gamma": 86.17}, "sites": [["C", "2i", 0.0125, 0.157, 0.2922], ["C", "2i", 0.0482, 0.323, 0.7474], ["C", "2i", 0.0517, 0.6812, 0.1328], ["C", "2i", 0.0605, 0.2186, 0.0544], ["C", "2i", 0.1309, 0.848, 0.8786], ["C", "2i", 0.1441, 0.1594, 0.463], ["C", "2i", 0.155, 0.8788, 0.7604], ["C", "2i", 0.2038, 0.224, 0.2255], ["C", "2i", 0.227, 0.2542, 0.1068], ["C", "2i", 0.251, 0.5517, 0.2997], ["C", "2i", 0.2576, 0.2473, 0.7437], ["C", "2i", 0.2784, 0.2029, 0.859], ["C", "2i", 0.321, 0.5664, 0.767], ["C", "2i", 0.3503, 0.5589, 0.1803], ["C", "2i", 0.3694, 0.4817, 0.3831], ["C", "2i", 0.3715, 0.9068, 0.2017], ["C", "2i", 0.391, 0.865, 0.3164], ["C", "2i", 0.4258, 0.2138, 0.6557], ["C", "2i", 0.42, 0.5756, 0.6497], ["C", "2i", 0.4344, 0.502, 0.8502], ["C", "2i", 0.4645, 0.1274, 0.8873], ["H", "2i", 0.0927, 0.119, 0.5537], ["H", "2i", 0.1468, 0.2621, 0.4503], ["H", "2i", 0.1535, 0.6105, 0.792], ["H", "2i", 0.2601, 0.8763, 0.9192], ["H", "2i", 0.2242, 0.966, 0.1817], ["H", "2i", 0.302, 0.9317, 0.708], ["H", "2i", 0.2612, 0.8931, 0.3842], ["H", "2i", 0.2876, 0.4756, 0.4726], ["H", "2i", 0.3165, 0.1222, 0.4308], ["H", "2i", 0.3349, 0.254, 0.2638], ["H", "2i", 0.3774, 0.3049, 0.0552], ["H", "2i", 0.3271, 0.6274, 0.5856], ["H", "2i", 0.3601, 0.4981, 0.9401], ["H", "2i", 0.4139, 0.2496, 0.567], ["H", "2i", 0.4814, 0.0977, 0.9759], ["O", "2i", 0.0236, 0.8779, 0.5918], ["N", "2i", 0.0481, 0.6123, 0.3352], ["N", "2i", 0.091, 0.246, 0.9329], ["N", "2i", 0.2448, 0.6244, 0.0952]], "relaxed_in": "r²SCAN+rVV10", "starting_structure": "a measured one from the Crystallography Open Database"}, "ground_state": {"method": "r²SCAN+rVV10", "program": "dft", "energy_above_hull_meV_per_atom": 205, "magnetic_order": "none"}, "notes_on_the_results": {"notes": ["Without the coupling, neither edge is a threefold level that lies clear of the other bands, so no split-off energy is given."]}, "run_times": {"this_property": ["r²SCAN single point, 2 runs (80 atoms): 8 s (16 k-points) and 15 s (63 k-points) on 16 vCPUs.", "r²SCAN single point with band energies, 2 runs (80 atoms, 16 k-points): 19 s (bands at 67 k-points) and 19 s (bands at 60 k-points) on 16 vCPUs (AMD EPYC).", "r²SCAN+SOC single point with band energies (80 atoms, 16 k-points, with a search for the band edges over many further k-points): 61 s on 16 vCPUs (Intel Xeon).", "Together these used 33 vCPU-minutes."]}}